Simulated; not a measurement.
{"film": "amorphous Zr₂Al₂O₇", "gas": "HF", "bond": "Zr–O", "reaction": "Zr–O + HF → Zr–F + H–O", "method": "Plane-wave PAW DFT in VASP 6.6.1, at Γ, in fixed periodic cells with one molecule and no spin. The learned potential PET-MAD, with D3(BJ), proposed paths from each bond's roomiest sides, chose the bonds that DFT repeats, and chose the optimiser's steps. r²SCAN+rVV10 converged every minimum and saddle on its own forces at 400 eV, and relaxed down both sides of each saddle. Vibrations, and the energies that an outcome or a doubt quotes, are also at those settings. The other energies are single points at those structures, at 600 eV and with harder PAW datasets for most non-metals, in r²SCAN+rVV10, r²SCAN, rev-vdW-DF2 and PBE0-D3(BJ), of which the last three may prefer other structures. The top and the products were also tried as a triplet and with opposed spins, in r²SCAN+rVV10.", "cells": "The film is modelled by 6 periodic cells, with no surface, which were chosen from 8 for a low energy and a wide gap. First the learned potential PET-MAD-S 1.6 quenched them from the melt at a median of about 60 K/ps, with springs to keep hot anions from pairing. r²SCAN, in an earlier build of our DFT code, then aged each by keeping whichever of over 100 local disturbances lowered it, and r²SCAN+rVV10 relaxed it to zero stress. This record uses 3 of them, with their atoms relaxed again in VASP.", "atoms_in_a_cell": {"Al": 20, "O": 70, "Zr": 20}, "check_against_measurements": "These reactions missed our check against the literature, which is thin, and covers only H₂O and H₂ at Si–O, Ge–O, Si–Si and Si–N. With zero-point energies, r²SCAN+rVV10's lowest energies of reaction were 0.5 to 1.6 eV under four measured enthalpies, in silica, a sodium silicate and amorphous silicon, with one sign right. That mean error of 1.1 eV, or 530% of their size, misses both our first mark of 35% and the looser 0.3 eV that replaced it. Looking afterwards, we found each measured value between our lowest and typical ones, so these quickly made cells' most strained bonds are probably weaker than those that such measurements see. Only two of three measured orders were right, as H₂ came out harder to free from silicon than from its nitride. Two barriers met their mark of 25% on average, which says little: H₂'s release from silicon was 36% too high, and SiO₂'s typical barrier for H₂O matched a value that a model only extrapolates from the growth of cracks.", "known_errors": "In 14 such reactions of small molecules, all four functionals put the top too low against CCSD(T), by 0.16 to 0.23 eV on average (12 to 18%). So their agreement doesn't bound the error, and a rate may be 10³ to 10⁴ times too high at 25 °C, though tunnelling would raise the true one. Their energies of reaction were 0.03 to 0.05 eV off (4 to 8%). At 26 bonds in films, none of them a sulphide or selenide, our second DFT code agreed in r²SCAN+rVV10 to about 0.01 eV (1 to 2%). So did a 2×2×2 mesh, but for In₂O₃ and silicon's Si–Si, where it was 0.05 to 0.08 eV higher (3 to 13%). The search can miss the molecule's lowest pose near a bond, which leaves a barrier too low. The rest is by the learned potential. In a cell twice as wide, tops moved by 0.05 eV on average (3%) and products by 0.08 eV (13%), mostly down. The choice of random bonds leaves a typical value unsure by about 0.2 eV (11% of a top, and 27% of an energy of reaction), and a lowest value depends on these cells' few most strained bonds. The search is less sure in a film with a metal. In three of six such cases, twice the effort found a top or products 0.3 to 0.4 eV lower (about half the lowest values' mean size). It moved medians by up to 0.4 eV (45% of their mean size) for H₂O, and by up to 1.9 eV (160%) for HBr in Al₂O₃, so a large molecule's typical values in a dense film mean little.", "definitions": "The molecule H–Y splits across one of the film's bonds M–X, to give M–Y and X–H. Here M is Zr, X is O, and Y is the molecule's F. At a metal, Y usually ends among several cations, of which M is only one and needn't be the nearest, so a film's different bonds can give much the same products. Energies over the free gas include the strain of making room in a cell of fixed volume, which a surface would spare, and which can outweigh the bonds' own energies in a dense film or for a large molecule. The molecule reacts alone, inside the film. A second molecule, a surface, a charge or a radical can lower the barrier greatly. Other reactions, as where H goes to an atom that isn't bonded to M, weren't searched, and may be easier or end lower. These products too may lie lower once they have moved further apart. The top is the path's highest saddle, and the barrier counts from the lowest minimum found before it, which is usually the intact molecule near the bond or bound to M. Its way through the film to that minimum isn't included, and may be the slower step. The potential also proposed other forms of the molecule and of the products near the path's two ends, and the ways between those and the path weren't followed. The energy of reaction is that of the products' lowest form found. Where the film relaxed lower once the gas was taken away, energies count from that. Rates are for one bond, by harmonic transition-state theory, with no tunnelling or back reaction. Only the molecule, M, X and X's own H vibrate, none more softly than 60 cm⁻¹. A prefactor goes with the barrier as given, and so holds the zero-point term. The rate at 1 bar is the rate once there times the chance that a molecule is there, in equilibrium with an ideal gas, and free energies have each gas at 1 bar. The film needn't last at these temperatures.", "search": "The cells have 402 such bonds. The potential searched 24 at random, and 24 more whose tops or products were their cell's lowest in a quicker look at the rest. At the random ones it found the molecule splitting at another bond first at 8, the molecule falling apart once it was put there at 7, products that didn't last at 6 and no path at 3. Those counts aren't DFT's.", "summary_eV": {"the lowest top over the free gas": {"note": "Of the 5 bonds studied, the molecule splits at another bond first at 2 and falls apart with no barrier once it's put there at 3. The lowest start with no barrier lies about 0.4 eV under the free gas, in r²SCAN+rVV10. By the potential, the molecule splits at another bond first at 8 of 24 random bonds, so it may have easier ways to react."}, "the barrier at the bond with the lowest top": {"note": "Of the 5 bonds studied, the molecule splits at another bond first at 2 and falls apart with no barrier once it's put there at 3. By the potential, the molecule splits at another bond first at 8 of 24 random bonds, so it may have easier ways to react."}, "the lowest energy of reaction": {"r²SCAN+rVV10": -1.55, "r²SCAN": -1.32, "rev-vdW-DF2": -1.24, "PBE0-D3(BJ)": -1.31}, "a typical top over the free gas": {"note": "Of the 2 typical bonds studied, the molecule falls apart with no barrier once it's put there at 1 and splits at another bond first at 1."}, "a typical barrier": {"note": "None is given at a metal, where it would mostly measure dragging a bound molecule from another cation to a crowded bond."}, "a typical energy of reaction": {"r²SCAN+rVV10": 0.16, "r²SCAN": 0.38, "rev-vdW-DF2": 0.41, "PBE0-D3(BJ)": 0.26, "note": "It's over 2 bonds. The potential found a path of this reaction's own at only 7 of 24 random bonds. M and X stay bonded at 1 of them."}}, "methods_agree_on": {"the sign of the lowest energy of reaction": true, "the sign of a typical energy of reaction": true, "the order of their energies of reaction": true}, "bonds": [{"cell": 1, "atoms_M_and_X": [100, 55], "chosen_for": "low products", "outcome": "By the potential, the molecule splits at another bond first, so only these products are given, as DFT relaxed them from the potential's.", "over_the_free_gas_and_the_bare_film_eV": {"products": {"r²SCAN+rVV10": -1.55, "r²SCAN": -1.32, "rev-vdW-DF2": -1.24, "PBE0-D3(BJ)": -1.31}}, "r²SCAN+rVV10": {"zero-point_energies_to_add_eV": {"products": 0.14}, "bare_film": {"M's_neighbours_Å": "O 2.10, O 2.12, O 2.13, O 2.18, O 2.20, O 2.22, O 2.25", "X's_neighbours_Å": "Zr 1.97, Zr 2.22, Zr 2.23", "angles_at_X_from_M_degrees": [87, 104], "distances_Å": {"M–X": 2.22}, "Bader_charges": {"M": 2.69, "X": -1.28}, "gap_at_Γ_eV": {"r²SCAN+rVV10": 4.29, "PBE0-D3(BJ)": 6.2}}, "products": {"distances_Å": {"M–X": 3.72, "M–Y": 2.37, "Y–H": 2.9, "X–H": 0.99}, "Bader_charges": {"M": 2.7, "X": -1.39, "Y": -0.8, "H": 0.65}, "Y's_neighbours_Å": "Zr 2.15, Zr 2.34, Zr 2.37", "other_bonds_changed": {"made": {"Al–O(X)": 1, "Zr–F(Y)": 2}}, "gap_at_Γ_eV": {"r²SCAN+rVV10": 4.29, "PBE0-D3(BJ)": 6.22}}, "atoms_about_M_in_the_products_Å": "Zr(M) 0.00 0.00 0.00; O 0.61 -1.80 -0.82; O -1.18 -1.33 1.11; O -1.99 0.27 -0.77; O 0.27 0.93 -1.92; O 1.40 -0.72 1.49; O 0.60 1.94 0.79; F(Y) 2.23 0.62 -0.51; Zr 2.38 -2.15 0.34; Zr 2.15 0.41 -2.65; O(X) 2.92 -1.47 -1.78; Zr 2.35 2.89 0.07; O 1.40 -1.01 -3.87; O 2.71 2.45 -2.29; O 4.21 -0.77 0.76; H(H) 3.90 -1.36 -1.82; O 4.31 2.13 -0.23; Al 4.79 0.92 0.95; Al 2.51 -2.56 -3.61; O 4.12 0.40 -3.06; O 4.23 -3.29 0.27; O 3.41 -3.81 -2.54; Al 5.36 -2.00 0.18; O 5.68 -1.85 -1.54; O 4.34 -2.05 -4.07; Al 5.17 -3.31 -2.94", "rates": {"25 °C": {"free_energy_of_reaction_eV": -0.98}, "400 °C": {"free_energy_of_reaction_eV": -0.37}, "900 °C": {"free_energy_of_reaction_eV": 0.43}}}}, {"cell": 1, "atoms_M_and_X": [103, 31], "chosen_for": "a low top", "outcome": "Once put beside the bond, the molecule falls apart with no barrier. It was let go from a structure that the potential had relaxed with the molecule held together, which is no minimum, and which r²SCAN+rVV10 at 400 eV puts about 0.1 eV under the free gas. M and X stay bonded in the products.", "over_the_free_gas_and_the_bare_film_eV": {"products": {"r²SCAN+rVV10": -1.05, "r²SCAN": -0.82, "rev-vdW-DF2": -0.81, "PBE0-D3(BJ)": -0.79}}, "r²SCAN+rVV10": {"zero-point_energies_to_add_eV": {"products": 0.13}, "bare_film": {"M's_neighbours_Å": "O 2.00, O 2.10, O 2.10, O 2.11, O 2.12, O 2.15", "X's_neighbours_Å": "Al 1.75, Al 1.77, Zr 2.12", "angles_at_X_from_M_degrees": [108, 130], "distances_Å": {"M–X": 2.12}, "Bader_charges": {"M": 2.66, "X": -1.56}, "gap_at_Γ_eV": {"r²SCAN+rVV10": 4.29, "PBE0-D3(BJ)": 6.2}}, "products": {"distances_Å": {"M–X": 2.29, "M–Y": 2.35, "Y–H": 1.75, "X–H": 0.98}, "Bader_charges": {"M": 2.67, "X": -1.48, "Y": -0.82, "H": 0.65}, "Y's_neighbours_Å": "Zr 2.28, Zr 2.35, Zr 2.45", "other_bonds_changed": {"made": {"Al–O": 1, "Zr–F(Y)": 2}}, "gap_at_Γ_eV": {"r²SCAN+rVV10": 4.28, "PBE0-D3(BJ)": 6.19}}, "atoms_about_M_in_the_products_Å": "Zr(M) 0.00 0.00 0.00; O 0.68 1.50 -1.21; O 1.84 -0.62 -0.63; O 0.57 -0.45 1.93; O -0.74 1.66 1.04; O -0.71 -1.58 -1.26; O(X) -1.78 0.62 -1.30; F(Y) -2.10 -0.67 0.82; H(H) -2.35 0.41 -0.53; O -0.92 -2.72 1.43; Al -2.03 -0.89 -2.44; Zr -2.18 -2.89 -0.20; Al -2.29 2.19 -2.03; O -1.51 3.36 -0.87; O -1.71 -0.05 3.42; O -0.80 2.21 -3.13; O -3.51 -1.27 -1.38; Zr -3.49 -0.07 2.53; O -4.41 0.33 0.73; O -4.01 1.61 -1.76; O -2.76 -0.10 -3.88; Al -4.71 0.14 -1.06; O -3.93 -2.00 2.58", "rates": {"25 °C": {"free_energy_of_reaction_eV": -0.49}, "400 °C": {"free_energy_of_reaction_eV": 0.11}, "900 °C": {"free_energy_of_reaction_eV": 0.89}}}}, {"cell": 2, "atoms_M_and_X": [101, 31], "chosen_for": "being typical", "no_result": "r²SCAN+rVV10 gave no result here. The molecule split at another bond first."}, {"cell": 3, "atoms_M_and_X": [96, 55], "chosen_for": "being typical", "outcome": "Once put beside the bond, the molecule falls apart with no barrier. It was let go from a structure that the potential had relaxed with the molecule held together, which is no minimum, and which r²SCAN+rVV10 at 400 eV puts about 1.9 eV over the free gas. The products' lowest form is 0.17 eV under the path's own end. M and X stay bonded in the products.", "over_the_free_gas_and_the_bare_film_eV": {"products": {"r²SCAN+rVV10": 0.39, "r²SCAN": 0.6, "rev-vdW-DF2": 0.65, "PBE0-D3(BJ)": 0.46}}, "r²SCAN+rVV10": {"zero-point_energies_to_add_eV": {"products": 0.13}, "bare_film": {"M's_neighbours_Å": "O 2.11, O 2.14, O 2.15, O 2.17, O 2.28, O 2.30, O 2.42, O 2.49", "X's_neighbours_Å": "Al 1.87, Al 1.92, Zr 2.28, Zr 2.33", "angles_at_X_from_M_degrees": [99, 102, 135], "distances_Å": {"M–X": 2.28}, "Bader_charges": {"M": 2.65, "X": -1.54}, "gap_at_Γ_eV": {"r²SCAN+rVV10": 3.92, "PBE0-D3(BJ)": 5.81}}, "products": {"distances_Å": {"M–X": 2.61, "M–Y": 2.04, "Y–H": 3.11, "X–H": 1.01}, "Bader_charges": {"M": 2.68, "X": -1.48, "Y": -0.78, "H": 0.64}, "Y's_neighbours_Å": "Zr 2.04, Zr 2.25", "other_bonds_changed": {"made": {"Al–O": 1, "Zr–F(Y)": 1}}, "gap_at_Γ_eV": {"r²SCAN+rVV10": 3.86, "PBE0-D3(BJ)": 5.8}}, "atoms_about_M_in_the_products_Å": "Zr(M) 0.00 0.00 0.00; F(Y) 1.34 0.08 1.54; O -0.67 -1.52 -1.29; O -1.89 0.95 0.24; O -0.16 1.26 -1.72; O -0.96 -1.65 1.07; O 1.69 -1.47 -0.19; H(H) 1.78 0.99 -1.41; O 0.35 2.37 0.71; O(X) 2.33 1.03 -0.56; O -0.70 0.48 2.59; Al -0.70 -1.33 2.81; Al 3.25 -0.63 0.05; Zr 0.86 1.82 2.87; Al 2.02 2.89 0.19; O 2.03 0.66 -3.15; O 2.63 2.38 1.76; O 0.73 -2.17 3.34; O 3.67 -0.88 -1.88; O 3.69 -0.78 1.96; Al 2.52 -1.13 -3.29; O 2.43 0.60 3.51; O 2.29 3.35 -1.52; Zr 3.96 1.34 -2.12; O 4.79 0.37 0.18", "rates": {"25 °C": {"free_energy_of_reaction_eV": 0.94}, "400 °C": {"free_energy_of_reaction_eV": 1.56}, "900 °C": {"free_energy_of_reaction_eV": 2.35}}}}, {"cell": 3, "atoms_M_and_X": [97, 40], "chosen_for": "being typical", "outcome": "By the potential, the molecule splits at another bond first, so only these products are given, as DFT relaxed them from the potential's.", "over_the_free_gas_and_the_bare_film_eV": {"products": {"r²SCAN+rVV10": -0.07, "r²SCAN": 0.15, "rev-vdW-DF2": 0.17, "PBE0-D3(BJ)": 0.05}}, "r²SCAN+rVV10": {"zero-point_energies_to_add_eV": {"products": 0.14}, "bare_film": {"M's_neighbours_Å": "O 2.06, O 2.09, O 2.12, O 2.15, O 2.17, O 2.31, O 2.38", "X's_neighbours_Å": "Al 2.00, Zr 2.14, Zr 2.37, Zr 2.38", "angles_at_X_from_M_degrees": [87, 90, 129], "distances_Å": {"M–X": 2.38}, "Bader_charges": {"M": 2.66, "X": -1.46}, "gap_at_Γ_eV": {"r²SCAN+rVV10": 3.92, "PBE0-D3(BJ)": 5.81}}, "products": {"distances_Å": {"M–X": 3.57, "M–Y": 2.35, "Y–H": 3.24, "X–H": 0.99}, "Bader_charges": {"M": 2.64, "X": -1.4, "Y": -0.87, "H": 0.64}, "Y's_neighbours_Å": "Al 1.90, Zr 2.35, Zr 2.41", "other_bonds_changed": {"made": {"Al–O": 3, "Al–O(X)": 1, "Al–F(Y)": 1, "Zr–F(Y)": 1}, "parted": {"Al–O": 2, "Al–O(X)": 1, "O–Zr": 1}}, "gap_at_Γ_eV": {"r²SCAN+rVV10": 3.75, "PBE0-D3(BJ)": 5.72}}, "atoms_about_M_in_the_products_Å": "Zr(M) 0.00 0.00 0.00; O -0.44 -1.19 1.54; O -0.11 -1.79 -1.01; O 1.97 -0.36 -0.56; O -1.01 1.67 0.82; O 1.36 1.04 1.38; F(Y) 0.72 1.70 -1.45; O -1.67 0.75 -1.56; Al 0.26 2.62 1.80; Zr 2.81 1.51 -0.27; O 0.66 -0.14 -3.18; Al -0.39 1.48 -2.98; O(X) 1.26 3.33 0.20; O 3.36 1.55 -2.17; O -0.66 3.28 -2.85; O 1.80 3.01 2.75; H(H) 1.89 4.06 0.43; Zr -0.06 4.42 -1.09; O -0.63 4.21 1.82; O 3.78 2.92 0.74; O 1.90 4.75 -1.98; Al 3.34 3.92 2.23; Al 0.55 5.58 1.90; O 0.22 6.06 0.15; O 2.48 5.37 1.52", "rates": {"25 °C": {"free_energy_of_reaction_eV": 0.51}, "400 °C": {"free_energy_of_reaction_eV": 1.12}, "900 °C": {"free_energy_of_reaction_eV": 1.92}}}}, {"cell": 3, "atoms_M_and_X": [102, 74], "chosen_for": "a low top", "outcome": "Once put beside the bond, the molecule falls apart with no barrier. It was let go from a structure that the potential had relaxed with the molecule held together, which is no minimum, and which r²SCAN+rVV10 at 400 eV puts about 0.4 eV under the free gas. M and X stay bonded in the products.", "over_the_free_gas_and_the_bare_film_eV": {"products": {"r²SCAN+rVV10": -0.88, "r²SCAN": -0.68, "rev-vdW-DF2": -0.61, "PBE0-D3(BJ)": -0.73}}, "r²SCAN+rVV10": {"zero-point_energies_to_add_eV": {"products": 0.11}, "bare_film": {"M's_neighbours_Å": "O 2.03, O 2.09, O 2.09, O 2.15, O 2.17, O 2.17, O 2.50", "X's_neighbours_Å": "Al 1.78, Zr 2.03, Zr 2.30", "angles_at_X_from_M_degrees": [104, 129], "distances_Å": {"M–X": 2.03}, "Bader_charges": {"M": 2.66, "X": -1.46}, "gap_at_Γ_eV": {"r²SCAN+rVV10": 3.92, "PBE0-D3(BJ)": 5.81}}, "products": {"distances_Å": {"M–X": 2.22, "M–Y": 2.62, "Y–H": 2.03, "X–H": 1.01}, "Bader_charges": {"M": 2.67, "X": -1.46, "Y": -0.87, "H": 0.66}, "Y's_neighbours_Å": "Al 1.82, Zr 2.62", "other_bonds_changed": {"made": {"Al–F(Y)": 1}}, "gap_at_Γ_eV": {"r²SCAN+rVV10": 3.87, "PBE0-D3(BJ)": 5.76}}, "atoms_about_M_in_the_products_Å": "Zr(M) 0.00 0.00 0.00; O 0.65 -1.46 1.28; O -1.03 -1.38 -1.12; O -1.33 -0.05 1.63; O -0.30 1.95 0.92; O(X) 1.27 0.40 -1.77; O -1.88 0.98 -0.70; O 2.09 1.18 0.53; F(Y) 1.42 -1.95 -1.02; H(H) 1.22 -0.43 -2.35; Al 2.89 0.67 -0.97; Al -0.12 -3.03 0.99; Al 0.04 -2.68 -1.96; O 1.27 3.15 -1.18; O 0.55 -1.53 -3.38; O -0.56 1.67 -3.42; O -0.20 -3.94 -0.50; Al -0.26 -0.09 -4.10; Zr 1.40 2.35 -3.07; O 3.29 1.89 -2.15; O 1.43 0.60 -4.45; O 1.18 -3.91 -2.77; O 3.72 -1.48 -3.20", "rates": {"25 °C": {"free_energy_of_reaction_eV": -0.34}, "400 °C": {"free_energy_of_reaction_eV": 0.26}, "900 °C": {"free_energy_of_reaction_eV": 1.05}}}}], "run_times": ["r²SCAN+rVV10 relaxation of the film alone, in VASP, 3 runs (110 atoms): 172 to 228 s each on 16 vCPUs (AMD EPYC, Intel Xeon).", "a search for the reaction's paths with the learned potential PET-MAD and D3(BJ), 3 runs (112 atoms): 5,252 to 10,637 s each on 8 vCPUs (AMD EPYC).", "r²SCAN+rVV10 search for the saddle and its two sides, in VASP, with the learned potential PET-MAD choosing the steps, 4 runs (112 atoms): 564 to 4,859 s each on 16 vCPUs (AMD EPYC, Intel Xeon).", "r²SCAN+rVV10 relaxation of the products, in VASP, with the learned potential PET-MAD choosing the steps, 6 runs (112 atoms): 198 to 1,073 s each on 16 vCPUs (AMD EPYC, Intel Xeon).", "single points in r²SCAN+rVV10, then rev-vdW-DF2, then r²SCAN, then PBE0-D3(BJ), in VASP, 8 runs (2 to 112 atoms): 238 to 4,509 s each on 16 vCPUs (AMD EPYC, Intel Xeon).", "r²SCAN+rVV10 vibrations of the reacting atoms, by finite differences, in VASP, 10 runs (110 to 112 atoms): 671 to 2,690 s each on 16 vCPUs (AMD EPYC, Intel Xeon).", "r²SCAN+rVV10 single points with no spin, opposed spins and as a triplet, in VASP, 5 runs (112 atoms): 618 to 956 s each on 16 vCPUs (AMD EPYC, Intel Xeon).", "r²SCAN+rVV10 relaxation of the film once the gas is taken out, in VASP, with the learned potential PET-MAD choosing the steps, 5 runs (110 atoms): 248 to 1,013 s each on 16 vCPUs (AMD EPYC, Intel Xeon).", "r²SCAN+rVV10 relaxation and vibrations of the free gas, in VASP (2 atoms): 341 s on 16 vCPUs (Intel Xeon)."]}